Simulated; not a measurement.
{"formula": "MnCoAl2", "space_group": "P4/mmm", "property": "surface energy and work function", "of": {"face": "(1 1 0)", "termination": "half a plane of Al, with MnCo at 1.42 Å beneath it as cut"}, "method": {"name": "r²SCAN on a slab", "program": "dft", "known_error": "In our r²SCAN tests on four faces of Fe and Ni, work functions were 0.25 to 1.0 eV too low, and Fe's mean surface energy matched measurement; other magnets' are untested."}, "notes": ["The slab was started in the crystal's magnetic order, and no other was tried at the face.", "The surface stress is rough: in our test on one face of a metal, it went from 0.8 to 1.9 N/m with the mesh and the thickness.", "The moments are sizes, for each element's outermost atoms, however deep those lie. Each is within a sphere whose radius is about 0.4 of its atom's shortest bond, so a change in that bond at the face changes the value by that alone.", "The cut leaves half of one plane on each side, and a face that ends in a whole plane can have very different values.", "The cut breaks 22.8 Al–Al (2.84 Å), 22.8 Co–Al (2.54 Å), 22.8 Mn–Al (2.54 Å) and 11.4 Mn–Co (2.84 Å) bonds per nm², for the two new faces together.", "The slab is bare and stoichiometric. A learned potential (PET-OMat) chose its cut and starting positions, from which r²SCAN relaxed it. A reconstruction may have been missed, and no other thickness was tried.", "The remaining notes are on the crystal's structure and ground state.", "r²SCAN puts the magnetic metals Cr, Fe and Co too low in energy beside many of their compounds, so one that has been made can seem unstable, most of all where that element is among its competing phases.", "r²SCAN can give a metal moments that are too large, or that the real one lacks, and can choose the wrong order."], "caution": "The crystal's structure or ground state is in some doubt; see the notes after the results.", "structure": {"cell": {"a": 4.021, "c": 3.092}, "sites": [["Mn", "1a", 0, 0, 0], ["Co", "1c", 0.5, 0.5, 0], ["Al", "2e", 0, 0.5, 0.5]], "relaxed_in": "r²SCAN", "starting_structure": "a calculated one from the Alexandria database", "slab": {"atoms": 16, "thickness_A": 11.4, "surface_cell": {"a": 3.09, "b": 5.69, "gamma": 90.0}}}, "values": {"surface_energy_J_per_m2": 2.22, "work_function_eV": 4.13, "tensile_surface_stress_averaged_over_directions_N_per_m": 3.6, "outer_atoms_move_out_from_slab_middle_A": {"Al": -0.08}, "moment_within_spheres_of_topmost_atoms_μB": {"Mn": 3.82, "Co": 0.6}, "their_moment_within_spheres_in_the_crystal_μB": {"Mn": 2.9, "Co": 0.93}}, "ground_state": {"method": "r²SCAN", "program": "dft", "energy_above_hull_meV_per_atom": 58, "magnetic_order": "ferrimagnetic"}, "notes_on_the_results": {"notes": ["Another cut of this face gives 2.32 J/m², as the mean of its two sides.", "Another cut of this face gives 2.27 J/m².", "The remaining notes are on the crystal's structure and ground state.", "Another structure of this formula, one from the Materials Project in space group P4/mmm too but with its atoms arranged differently, lies 37 meV per atom below the crystal."]}, "run_times": {"this_property": ["The learned potential PET-OMat, first guess at the structure, which DFT may not use (4 atoms): 9 s on 4 vCPUs (AMD EPYC).", "The learned potential PET-OMat, screening and relaxations of candidate slabs, 4 runs (at most 96 atoms): from 28 s (1 face) to 2.8 min (13 faces) on 16 vCPUs (AMD EPYC), summing to 4.4 min.", "r²SCAN relaxation in a fixed cell, 5 runs (spin-polarised, cell with vacuum): from 24 s (12 atoms, 108 k-points, 5 steps) to 2.7 min (32 atoms, 48 k-points, 5 steps) on 16 vCPUs, summing to 4.8 min.", "r²SCAN single point, 6 runs (spin-polarised): from 16 s (16 atoms, 196 k-points, cell with vacuum) to 2.0 min (32 atoms, 90 k-points, cell with vacuum) on 16 vCPUs, summing to 5.2 min.", "r²SCAN single point, 3 runs (4 atoms, spin-polarised): from 28 s (4,116 k-points) to 76 s (4,140 k-points) on 4 vCPUs (Intel Xeon), summing to 2.6 min.", "Together these used 4.0 vCPU-hours.", "These runs were for 5 cuts of its faces together."]}}